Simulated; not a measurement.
{"formula": "(O2)Zn2F6", "space_group": "P2/c", "property": "plasma frequency and Fermi velocity", "method": {"name": "r²SCAN+rVV10", "program": "The DFT code and BoltzTraP2 26.3.1", "known_error": "In our tests on 28 metals, its plasma frequencies missed the measured ones by 13% in the median and were mostly too high, most of all in the magnets Fe and FeSn, at 1.7 and 2.6 times the measured."}, "notes": ["BoltzTraP2 interpolated the bands from 1596 irreducible k-points. The sums over the Fermi surface are at 300 K, without spin–orbit coupling. The plasma frequency is Drude's, unscreened. All electrons are taken to have one mean free path λ, which isn't calculated. Correlations that make electrons heavier are left out.", "These are the figures of the magnetic order that is given, and can change much with that order.", "The remaining notes are on the crystal's structure and ground state.", "r²SCAN+rVV10 can give a metal moments that are too large, or that the real one lacks, and can choose the wrong order."], "caution": "Some of these results are doubtful; see the notes after them.", "structure": {"cell": {"a": 4.071, "b": 8.483, "c": 8.826, "beta": 115.83}, "sites": [["Zn", "4g", 0.1102, 0.1466, 0.1028], ["O", "4g", 0.1332, 0.3798, 0.8108], ["F", "4g", 0.0534, 0.3566, 0.0339], ["F", "4g", 0.1313, 0.0805, 0.628], ["F", "4g", 0.3457, 0.1626, 0.351]], "relaxed_in": "r²SCAN+rVV10", "starting_structure": "a calculated one from the Alexandria database"}, "values": {"plasma_frequency_eV": 0.52, "rms_fermi_velocity_1e5_m_per_s": 1.17, "resistivity_times_mean_free_path_1e-16_ohm_m2": 236, "lowest_plasma_frequency_eV": 0.12, "highest_plasma_frequency_eV": 0.87, "resistivity_times_mean_free_path_along_best_axis_1e-16_ohm_m2": 89.3, "resistivity_times_mean_free_path_along_worst_axis_1e-16_ohm_m2": null, "spin_polarisation_of_current_percent": 100}, "ground_state": {"method": "r²SCAN+rVV10", "program": "dft", "energy_above_hull_meV_per_atom": 97, "magnetic_order": "ferrimagnetic", "kind_of_order_is_decided_in_this_method": false}, "notes_on_the_results": {"notes": ["The plasma frequency is 0.87 eV along b, 0.22 at 9° from c and 0.12 at 9° from the normal to the bc plane, with a root mean square of 0.52.", "The resistivity times λ is 89.3 × 10⁻¹⁶ Ω m² along b, 891 at 10° from c and 2600 at 10° from the normal to the bc plane, with a harmonic mean of 236. A product of over 999 isn't given as a value, since it is only rough, and the k-mesh's noise can make it far too low.", "The mean plasma frequency is 0.00 eV for the spin of the positive moments and 0.52 eV for the spin of the negative moments, which add in squares. In these sums the two spins have 0.00 and 0.10 states per eV and atom. With one relaxation time, the current's spin polarisation is 100%, in favour of the spin of the negative moments.", "A plasma frequency under 0.2 eV may be mostly the k-mesh's noise.", "In this method it has few carriers, whose number rests on a slight overlap of the bands, so these figures are only rough.", "The remaining notes are on the crystal's structure and ground state.", "The magnetic order is undecided, since the lowest states are too close to rank with confidence.", "The crystal's O₂ or O₃ groups have unpaired electrons, which r²SCAN+rVV10 spreads into a band. The superoxides of K, Rb and Cs are really insulators (Kováčik et al., 2012, arXiv:1206.1423), and this crystal may well be one too."]}, "run_times": {"this_property": ["r²SCAN+rVV10 single point with band energies, 12 runs (20 atoms, 384 k-points, spin-polarised): from 42 s (bands at 93 k-points) to 74 s (bands at 320 k-points) on 16 vCPUs (AMD EPYC), summing to 12 min.", "BoltzTraP2, band interpolation and Boltzmann transport, 4 runs (20 atoms, 11 bands): from 3 s (93 irreducible k-points) to 11 s (1,596 irreducible k-points) on 4 vCPUs (AMD EPYC), summing to 23 s.", "Together these used 3.1 vCPU-hours."]}}